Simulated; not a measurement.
{"formula": "InGaO3", "space_group": "P6_3/mmc", "property": "relaxed structure and ground state", "method": {"name": "rVV10", "program": "VASP 6.6.1", "in_general": "The crystal is relaxed with density functional theory in VASP, a plane-wave PAW code, using rVV10, a nonlocal van der Waals functional, with spin. DFT starts from a learned potential's guess (PET-MAD or PET-OMat) where that lies near the starting structure, and from the starting structure too where the guess goes far. A few collinear magnetic orders are tried wherever a moment survives, and the relaxation keeps the starting symmetry unless such an order lowers it. All this is at 0 K, for perfectly ordered crystals, without zero-point energy, spin–orbit coupling or a Hubbard U. VASP gives the energies, forces and stresses, and our own optimiser moves the atoms and the cell, with the stress corrected for the finite cutoff."}, "values": {"volume_Å3_per_atom": 12.13, "density_g_per_cm3": 6.37, "formation_energy_eV_per_atom": -1.845, "band_gap_eV": 1.1, "least_direct_gap_eV": 1.32, "magnetic_order": "none"}, "structure": {"cell": {"a": 3.381, "c": 12.255}, "sites": [["In", "2a", 0, 0, 0], ["Ga", "2c", "1/3", "2/3", 0.25], ["O", "2b", 0, 0, 0.25], ["O", "4f", "1/3", "2/3", 0.0872]], "relaxed_in": "rVV10", "starting_structure": "a measured one from the Crystallography Open Database", "before_relaxation": {"space_group": "P6_3/mmc", "cell": {"a": 3.31, "c": 12.039}, "sites": [["In", "2a", 0, 0, 0], ["Ga", "2c", "1/3", "2/3", 0.25], ["O", "2b", 0, 0, 0.25], ["O", "4f", "1/3", "2/3", 0.0861]]}}, "measured": ["Measured at an unlisted temperature: a = 3.310 Å and c = 12.039 Å (Shannon and Prewitt, Journal of Inorganic and Nuclear Chemistry 30, 1389, 1968; COD 4031807). The relaxed volume is 6.2% larger. In the measured cell, the relaxed fractional coordinates put every atom within 0.02 Å of its measured place."], "notes_on_the_results": {"notes": ["Relaxed InGaO₃: space group P6_3/mmc, 10 atoms in the primitive cell, 12.13 Å³ per atom, 6.37 g/cm³", "Neighbours: In has 6 O at 2.23 Å [InO₆ octahedron, angles 81 to 99°]. Ga has 5 O (3 at 1.95 and 2 at 2.00 Å) [GaO₅ trigonal bipyramid]. O1 has 3 Ga at 1.95 Å. O2 has 1 Ga at 2.00 Å and 3 In at 2.23 Å. The shortest In–In distance is 3.38 Å, Ga–Ga 3.38 Å and In–Ga 3.63 Å.", "Formation energy: −1.845 eV per atom, from fcc In (space group Fm-3m, not its usual form), α-Ga (space group Cmce) and O₂ molecules.", "Magnetism: no moments survive from a start with parallel spins.", "Band gap (rVV10): 1.10 eV, indirect, from a point near k = (0.25, 0, 0) to Γ. The least direct gap is 1.32 eV, at Γ. Here k is in the reciprocal axes of the conventional cell."]}, "run_times": {"this_calculation": ["VASP, rVV10 single point, 2 runs (10 atoms): 44 s (72 k-points, spin-polarised, light settings) and 51 s (243 k-points) on 16 vCPUs.", "The learned potential PET-OMat, finite-difference Hessian to precondition DFT's relaxation (10 atoms): 8 s on 4 vCPUs (Intel Xeon).", "VASP, rVV10 relaxation (10 atoms, 72 k-points, 3 steps): 99 s on 16 vCPUs (Intel Xeon).", "VASP, rVV10 single point with band energies (10 atoms, 98 k-points, bands at 71 k-points): 94 s on 16 vCPUs (AMD EPYC).", "Together these used 77 vCPU-minutes."]}}